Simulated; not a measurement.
{"formula": "CuAuF4", "space_group": "P-1", "property": "surface energy and band edges", "of": {"face": "(0 1 1)", "termination": "half a plane of Cu, with F at 0.46 Å beneath it as cut"}, "method": {"name": "r²SCAN on a slab, with HSE06 for the band edges that are marked so", "program": "dft", "known_error": "Magnets with a gap are untested, and on ten faces of other crystals ionisation energies were on average 0.8 eV too low in r²SCAN and 0.4 eV off in HSE06, and up to 1.7 and 1.1 too low."}, "notes": ["The slab was started in the crystal's magnetic order, and no other was tried at the face.", "The band edges are the crystal's own, and leave out the face's states in the gap.", "The moments are sizes, for each element's outermost atoms, however deep those lie. Each is within a sphere whose radius is about 0.4 of its atom's shortest bond, so a change in that bond at the face changes the value by that alone.", "The cut leaves half of one plane on each side, and a face that ends in a whole plane can have very different values.", "The cut breaks 8.5 Cu–F (1.90 to 2.36 Å) and 5.7 Au–F (2.14 Å) bonds per nm², for the two new faces together.", "The slab's atoms weren't shaken in DFT, so any distortion that orders the orbitals at the face may have been missed. In our tests with a U on six faces whose ions have a choice of orbitals, shaking lowered two surface energies, by 12 and 23%.", "The slab is bare and stoichiometric. A learned potential (PET-OMat) chose its cut and starting positions, from which r²SCAN relaxed it, with its middle held. A reconstruction may have been missed.", "The values leave out spin–orbit coupling.", "The remaining notes are on the crystal's structure and ground state.", "r²SCAN can choose the wrong magnetic order, or give one to a crystal that really has none."], "caution": "Some of these results are doubtful; see the notes after them.", "structure": {"cell": {"a": 5.341, "b": 5.579, "c": 6.083, "alpha": 69.4, "beta": 81.3, "gamma": 87.87}, "sites": [["Cu", "1a", 0, 0, 0], ["Cu", "1e", 0.5, 0.5, 0], ["Au", "2i", 0.2351, 0.6216, 0.5415], ["F", "2i", 0.1774, 0.9488, 0.2601], ["F", "2i", 0.2434, 0.2724, 0.825], ["F", "2i", 0.2687, 0.4474, 0.2771], ["F", "2i", 0.2753, 0.7527, 0.8265]], "relaxed_in": "r²SCAN", "starting_structure": "a calculated one from the Alexandria database", "slab": {"atoms": 120, "thickness_A": 23.7, "surface_cell": {"a": 6.65, "b": 10.68, "gamma": 83.8}}}, "values": {"surface_energy_J_per_m2": 0.27, "ionisation_energy_eV": 7.81, "electron_affinity_eV": 6.75, "ionisation_energy_hse06_eV": 8.94, "electron_affinity_hse06_eV": 6.27, "gap_at_face_eV": 0.41, "filled_surface_states_above_valence_top_eV": 0.52, "empty_surface_states_below_conduction_bottom_eV": 0.12, "tensile_surface_stress_averaged_over_directions_N_per_m": 0.3, "outer_atoms_move_out_from_slab_middle_A": {"Cu": -0.81}, "moment_within_spheres_of_topmost_atoms_μB": {"Cu": 0.73, "Au": 0.01}, "their_moment_within_spheres_in_the_crystal_μB": {"Cu": 0.7, "Au": 0.51}}, "ground_state": {"method": "r²SCAN", "program": "dft", "energy_above_hull_meV_per_atom": 101, "magnetic_order": "antiferromagnetic"}, "notes_on_the_results": {"notes": ["Those differ slightly, which adds to the error of any difference between the runs, and can by itself fail a check.", "Relaxing forms new Cu–F bonds of 1.89 Å in place of severed ones.", "It moves F atoms by up to 2.2 Å, so the values are of a face that has rearranged, and may no longer end as it was cut.", "The remaining notes are on the crystal's structure and ground state.", "The crystal's relaxation began in space group C2/c with 12 atoms in the primitive cell, and didn't keep that symmetry.", "Without a U, the gap in r²SCAN of a compound with moments on an open d shell can be several times too narrow."]}, "run_times": {"this_property": ["The learned potential PET-OMat, first guess at the structure, which DFT may not use (24 atoms): 7 s on 4 vCPUs (Intel Xeon).", "The learned potential PET-OMat, screening and relaxations of candidate slabs, 4 runs: from 2.1 min (at most 96 atoms, 1 face) to 15 min (at most 96 atoms, 12 faces) on 16 vCPUs, summing to 28 min.", "r²SCAN relaxation in a fixed cell (96 atoms, 4 k-points, spin-polarised, cell with vacuum, 7 steps): 60 min on 16 vCPUs (Intel Xeon).", "r²SCAN single point, 12 runs (spin-polarised): from 16 s (24 atoms, 120 k-points) to 6.1 min (120 atoms, 15 k-points, cell with vacuum) on 16 vCPUs, summing to 19 min.", "r²SCAN relaxation in a fixed cell, 5 runs (spin-polarised, cell with vacuum): from 3.7 min (48 atoms, 9 k-points, 10 steps) to 15 min (144 atoms, 6 k-points, 8 steps) on 16 vCPUs, summing to 39 min.", "r²SCAN single point with band energies, 4 runs (spin-polarised): from 7 s (24 atoms, 24 k-points, bands at 1 k-point) to 9.9 min (120 atoms, 15 k-points, bands at 17 k-points, cell with vacuum) on 16 vCPUs (AMD EPYC), summing to 21 min.", "HSE06 single point with band energies (24 atoms, 24 k-points, bands at 2 k-points, spin-polarised): 61 s on 16 vCPUs (AMD EPYC).", "HSE06 single point, 3 runs (spin-polarised, cell with vacuum): from 4.8 min (48 atoms, 9 k-points) to 16 min (96 atoms, 4 k-points) on 16 vCPUs, summing to 31 min.", "Together these used 53 vCPU-hours.", "These runs were for 3 cuts of its faces together."]}}